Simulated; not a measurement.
{"formula": "ScCd7", "space_group": "Cmcm", "property": "optical response and colour of a metal", "method": {"name": "r²SCAN", "program": "dft", "known_error": "In our tests on 21 metals, its reflectance near 633 nm missed the measured one by 4 percentage points in the median, but by 19 to 28 in copper, TiN and AuAl₂, and in an earlier test by 38 in VN."}, "notes": ["The spectrum is that of independent particles, without local fields or spin–orbit coupling. The free electrons' damping isn't calculated, but taken as 0.1 eV. The transitions between bands are smeared by 0.1 eV, and their lifetimes, which would smooth peaks and dips, are left out.", "A reflectance is a flat surface's at normal incidence, and the colour is that of its mirror reflection in daylight. They and ε are means over polarisations. The film is free-standing and has that mean ε, and the sunlight is AM1.5G. The sphere is far smaller than the wavelength, and a value for a range is a mean over photon energy. The dip is the lowest clear local minimum from 390 to 750 nm, and its place is only rough.", "The lowest plasmon is taken as the first energy at which ε₁ rises through zero with an ε₂ under 2, or under 5 if that zero is sharp. The strongest peak of energy loss can lie far higher. Over 8 eV ε₁ often grazes zero, so the plasmon can be many eV wide, and another zero could have counted. Its energy hasn't been tested against measurement."], "structure": {"cell": {"a": 7.328, "b": 10.053, "c": 9.311}, "sites": [["Sc", "4c", 0, 0.0219, 0.25], ["Cd", "4c", 0, 0.5872, 0.25], ["Cd", "8e", 0.2899, 0, 0], ["Cd", "8f", 0, 0.209, 0.5179], ["Cd", "8g", 0.2019, 0.3005, 0.25]], "relaxed_in": "r²SCAN", "starting_structure": "a calculated one from the Materials Project"}, "values": {"unscreened_plasma_energy_of_free_electrons_eV": 4.36, "least_unscreened_plasma_energy_over_polarisations_eV": 4.27, "polarisation_of_plasmon_and_onset": "none, as they are those of the mean ε", "lowest_plasmon_eV": 8.54, "interband_onset_eV": null, "reflectance_percent": {"450 nm": 67, "550 nm": 64, "633 nm": 66, "650 nm": 67}, "permittivity_at_633_nm": {"ε1": -11, "ε2": 27}, "dip_in_reflectance": {"wavelength_nm": 520, "reflectance_percent": 63}, "interband_ε2": {"0.5 eV": 97, "0.75 eV": 60, "1 eV": 42, "1.25 eV": 39, "1.5 eV": 38, "2 eV": 26, "3 eV": 16, "5 eV": 2.3}, "plasmonic_quality_−ε1/ε2_at_633_nm": 0.39, "colour_CIELAB": {"L*": 84, "a*": 2, "b*": -2, "C*": 3}, "sunlight_absorbed_by_an_opaque_piece_percent": 31, "daylight_through_a_10_nm_film_percent": 17, "width_of_hyperbolic_range_eV": 0.0, "absorption_of_a_small_sphere_in_water_um2_per_um3": {"400 to 700 nm": 11, "700 to 1350 nm": 3.6}, "mean_interband_ε2_from_800_to_2500_nm": 51}, "ground_state": {"method": "r²SCAN", "program": "dft", "energy_above_hull_meV_per_atom": 0, "magnetic_order": "none"}, "notes_on_the_results": {"notes": ["The free electrons' plasma energy is 4.36 eV (4.3 along a, 4.5 along b and 4.3 along c). With the transitions between bands, the lowest plasmon lies at 8.54 eV, where the mean ε₁ rises through zero and ε₂, with the free electrons' part, is 0.35.", "The mean ε₂ of the transitions between bands is already over 1 at 0.3 eV, the lowest energy that is looked at, so no onset is given. A clear window, in which it stays under 1 just above the plasmon, is looked for only where the plasmon lies under 5 eV.", "At 633 nm, depending on the polarisation, it reflects 66% along a, 69% along b and 65% along c, a contrast of 4 points.", "The absorption of a small sphere of it in water has no strong, clear peak between 0.5 and 5 eV, but rises to 117 μm² per μm³ by 5 eV. The sphere's plasmon needs ε₁ near −3.5 and a small ε₂."]}, "run_times": {"this_property": ["r²SCAN single point with independent-particle optics (16 atoms, 192 k-points, 96-point k-mesh for the optics, 261 bands, k·p interpolation between the k-points): 79 s on 16 vCPUs (AMD EPYC)."]}}